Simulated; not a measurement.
{"formula": "BaSrTeSe", "space_group": "R3m", "property": "band gap", "method": {"name": "HSE06, without phonons or spin–orbit coupling, but for the values that name the coupling", "program": "dft", "known_error": "In our tests on 150 semiconductors to which it gave 1 to 4 eV, HSE06 missed the measured gap by 0.3 eV on average, and was up to about 1 eV too narrow in ionic ones."}, "notes": ["The change that spin–orbit coupling makes to the gap is from HSE06 made self-consistent with it.", "In our tests on 16 gaps under 4 eV, HSE06 with the coupling was 0.2 eV narrower than measured on average, and it can be 1 eV narrower in an ionic crystal.", "Coordinates of k are in the reciprocal axes of the conventional cell."], "values": {"band_gap_eV": 2.42, "gap_type": "indirect", "valence_top_at": "Γ", "conduction_bottom_at": "zone-boundary point k = (0, 0.5, 1)", "least_direct_gap_eV": 2.96, "least_direct_gap_at": "zone-boundary point k = (0, 0.5, 1)", "band_gap_with_spin_orbit_eV": 2.16, "least_direct_gap_with_spin_orbit_eV": 2.78}, "structure": {"cell": {"a": 4.682, "c": 23.055}, "sites": [["Ba", "3a", 0, 0, 0], ["Sr", "3a", 0, 0, 0.49], ["Te", "3a", 0, 0, 0.2403], ["Se", "3a", 0, 0, 0.7489]], "relaxed_in": "r²SCAN+rVV10", "starting_structure": "a calculated one from the Alexandria database"}, "ground_state": {"method": "r²SCAN+rVV10", "program": "dft", "energy_above_hull_meV_per_atom": 40, "band_gap_eV": 2.0, "band_gap_with_spin_orbit_eV": 1.77, "magnetic_order": "none"}, "run_times": {"this_property": ["HSE06 single point, 2 runs (4 atoms): 11 s (36 k-points) and 17 s (64 k-points) on 16 vCPUs.", "HSE06+SOC single point (4 atoms, 36 k-points): 30 s on 16 vCPUs (AMD EPYC).", "Together these used 15 vCPU-minutes."]}}